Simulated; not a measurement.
{"formula": "NaPaF6", "space_group": "Fm-3m", "property": "effective masses", "method": {"name": "r²SCAN without spin–orbit coupling or phonons, as the bare bands' conductivity masses, averaged over each edge's carriers at 300 K", "program": "The DFT code and BoltzTraP2 26.3.1"}, "notes": ["The distance to the next band is the least at one k-point, among the states within 0.1 eV of the edge.", "A density-of-states mass gives the effective density of states at 300 K, and can lie under the conductivity mass where a band isn't parabolic.", "Values are capped at 50 mₑ. A heavier mass is only rough, and the interpolation's noise can make it far too light.", "In reality an actinide's 5f bands are much changed by spin–orbit coupling and by correlation, which are left out, so the figures for any edge that is made of them are only a rough guide.", "The remaining notes are on the crystal's structure and ground state.", "Few compounds of Pa have been made, so a missing competing phase is likelier than usual.", "Where empty 5f levels set the gap, that in r²SCAN can be far narrower than a hybrid functional's, and we haven't tested it against measurement.", "With spin–orbit coupling a gap in r²SCAN is usually too narrow, so it needn't be nearer the real one than the gap without."], "caution": "Some of these results are doubtful; see the notes after them.", "values": {"electron_mass_mₑ": "over 50", "electron_density_of_states_mass_mₑ": 42, "effective_density_of_conduction_states_at_300_K_per_cm3": 6.7e+21, "conduction_bottom_at": "Γ", "distance_to_the_next_conduction_band_eV": 0.57, "hole_mass_mₑ": 14, "hole_density_of_states_mass_mₑ": 26, "effective_density_of_valence_states_at_300_K_per_cm3": 3.4e+21, "valence_top_at": "X", "distance_to_the_next_valence_band_eV": 0.0}, "structure": {"cell": {"a": 8.754}, "sites": [["Na", "4a", 0, 0, 0], ["Pa", "4b", 0.5, 0.5, 0.5], ["F", "24e", 0.2599, 0, 0]], "relaxed_in": "r²SCAN", "starting_structure": "a calculated one from the Open Quantum Materials Database"}, "ground_state": {"method": "r²SCAN", "program": "dft", "energy_above_hull_meV_per_atom": 38, "magnetic_order": "none"}, "notes_on_the_results": {"notes": ["Electrons, whose edge lies at Γ: 740 mₑ in all directions. Their density-of-states mass, with all bands and valleys, is 41.5 mₑ. At the edge's own wavevector, the next band lies 0.60 eV higher. Among the states within 0.1 eV of the edge, that vertical distance falls to about 0.57 eV.", "The remaining notes are on the crystal's structure and ground state.", "The crystal lies 38 meV per atom above another structure of this formula, one from our own calculations in space group P4_2/m."], "on_the_method": {"known_error": "We have no test on bands as narrow as its electrons' and holes', whose masses depend strongly on the functional, and whose real carriers often hop as small polarons."}}, "run_times": {"this_property": ["r²SCAN single point with band energies, 4 runs (8 atoms, 4×4×4 k-mesh): from 5 s (bands at 1 k-point) to 16 s (bands at 119 k-points) on 4 vCPUs (Intel Xeon), summing to 36 s.", "r²SCAN single point with band energies, 2 runs (8 atoms, 4×4×4 k-mesh, bands at 320 k-points): 7 to 11 s each on 16 vCPUs (Intel Xeon).", "BoltzTraP2, band interpolation and Boltzmann transport (8 atoms, 7 bands, 104 irreducible k-points): 5 s on 4 vCPUs (AMD EPYC).", "Together these used 7.5 vCPU-minutes."]}}